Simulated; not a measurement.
{"formula": "LaRu4Ge6", "space_group": "I-42m", "property": "orbital make-up of the electronic states", "method": {"name": "r²SCAN, with Löwdin's projections of the states", "program": "our DFT code", "known_error": "In our tests on 61 crystals, our DFT code and VASP agreed within 0.05 eV on a centre and 1 point on a share nine times in ten, but another choice of orbitals often changes a share by 10 to 60% of itself, and typically moves a centre by 0.1 eV, or by 0.3 for an early metal's d and 0.7 for a metal's p."}, "notes": ["Our DFT code projects the states on free atoms' orbitals, made orthogonal by Löwdin's method, and our own script averages over energy, so counts and shares are approximate.", "A shell's centre is the mean energy of the middle 80% of its filled states, over all its element's atoms, and its marks are the means around their 10% and 90% points. Its count includes its share of the bonds, so a formally empty shell has one too.", "Energies are from the Fermi level, and states are counted down to −12 eV, or −17 for La 5d, Ge 4s and Ge 4p. A shell may have gaps between its marks, so its centre is a mean and needn't be a level. Weight in a distant band can pull a mark far out, and the centre too.", "Densities of states are of both spins, and are converged to about 5%, except beside narrow peaks and in dips. Those at the Fermi level are averaged over about 0.1 eV, so beside a steep edge they take in its tail.", "The rest of the states lies in shells that aren't named, such as most elements' outer s, or in no orbital, as between the atoms. Most metals' empty p shells aren't projected on, so their neighbours' counts and shares take in part of that weight.", "The d shell of La is wide enough to take in part of the neighbours' states, so its weight in the filled states and at the Fermi level can be too high.", "The f shell of La is empty in the free atom, so its count is mixed in from other states, and its weight in the filled states and at the Fermi level depends much on the projection."], "structure": {"cell": {"a": 6.555, "c": 9.091}, "sites": [["La", "2a", 0, 0, 0], ["Ru", "8i", 0.1703, 0.1703, 0.4129], ["Ge", "4c", 0, 0.5, 0], ["Ge", "8i", 0.1823, 0.1823, 0.6967]], "relaxed_in": "r²SCAN", "starting_structure": "a calculated one from the Open Quantum Materials Database"}, "values": {"filled_shells": {"La 5d": {"electrons_per_atom": 2.1, "centre_eV": -2.78, "lower_mark_eV": -8.5, "upper_mark_eV": -0.6}, "La 4f": {"electrons_per_atom": 0.2, "centre_eV": -1.48, "lower_mark_eV": -4.8, "upper_mark_eV": -0.3}, "Ru 4d": {"electrons_per_atom": 7.4, "centre_eV": -2.35, "lower_mark_eV": -5.3, "upper_mark_eV": -0.7}, "Ge 4s": {"electrons_per_atom": 1.4, "centre_eV": -8.44, "lower_mark_eV": -10.3, "upper_mark_eV": -3.7}, "Ge 4p": {"electrons_per_atom": 2.5, "centre_eV": -3.0, "lower_mark_eV": -6.8, "upper_mark_eV": -0.7}}, "states_at_the_fermi_level_per_eV_per_atom": 0.47, "mean_states_per_eV_per_atom_in_ranges_from_the_fermi_level": {"−1.5 to 0 eV": 0.94, "−0.3 to 0 eV": 0.36, "0 to 0.3 eV": 0.3, "0 to 1.5 eV": 0.23}, "shares_at_the_fermi_level_percent": {"Ru 4d": 49, "Ge 4p": 34, "La 5d": 7, "Ge 4s": 3, "La 4f": 2, "the rest": 5}, "states_at_the_fermi_level_per_eV_per_atom_of_its_element": {"La 5d": 0.37, "La 4f": 0.11, "Ru 4d": 0.63, "Ge 4s": 0.024, "Ge 4p": 0.29}}, "ground_state": {"method": "r²SCAN", "program": "our DFT code", "energy_above_hull_meV_per_atom": 57, "magnetic_order": "none"}, "notes_on_the_results": {"notes": ["Within 1.5 eV of the Fermi level the density of states, per eV and atom and averaged over about 0.1 eV, is highest (1.51) at −1.35 eV. It stays above half of that from −2.83 to −0.38 eV, which reaches beyond those 1.5 eV. Within 1.5 eV of the Fermi level it is lowest (0.019) at +0.35 eV."]}, "run_times": {"this_property": ["Our DFT code, r²SCAN single point with density of states (11 atoms, 8×8×8 k-mesh, 14×14×14 k-mesh for the density of states): 57 s on 16 vCPUs (AMD EPYC)."]}}